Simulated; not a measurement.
{"formula": "Zn2Ga2Sn", "space_group": "I4/mmm", "property": "electric field gradients and quadrupole couplings", "method": {"name": "r²SCAN", "program": "dft", "known_error": "In our tests on 74 crystals, 83 quadrupole couplings of various elements lay typically 10% from the measured ones, and within 25% four times in five, though small ones can be far off."}, "notes": ["Spin–orbit coupling is left out, which can move the gradients at and beside Sn. In our tests it moved some heavy elements' by next to nothing, and Bi's in Bi₂Se₃ by over half.", "The remaining notes are on the crystal's structure and ground state.", "r²SCAN puts grey tin, the reference for Sn, about 0.1 eV per atom too far below white tin, the metal (against the real difference in Mehl et al., arXiv:2010.07168). So a metal's formation energy can be about 0.1 eV too high for each Sn atom, as our fit to measured intermetallics also finds, with a wide scatter. That changes its energy above the hull only where elemental Sn is a competing phase."], "caution": "Some of these results are doubtful; see the notes after them.", "values": {"sites": null}, "structure": {"cell": {"a": 4.008, "c": 11.667}, "sites": [["Zn", "4e", 0, 0, 0.3953], ["Ga", "4d", 0, 0.5, 0.25], ["Sn", "2a", 0, 0, 0]], "relaxed_in": "r²SCAN", "starting_structure": "a calculated one from the Alexandria database"}, "ground_state": {"method": "r²SCAN", "program": "dft", "energy_above_hull_meV_per_atom": 117, "magnetic_order": "none"}, "notes_on_the_results": {"notes": ["The gradients are for atoms at rest. Vzz is the tensor's principal value of largest size, in 10²¹ V/m², and η its asymmetry. C_Q is the size of eQVzz/h, for ⁶⁹Ga, which has spin 3/2 and Q = +171 mb (Stone, IAEA, INDC(NDS)-0833, 2021). None is given as a value, since a gradient at Ga didn't settle.", "The gradient at Ga didn't settle, since its Vzz of about +0.18 changes by 0.19 on a coarser mesh of k-points.", "Vzz at other sites: Zn −3.74, Sn +6.35.", "At another element's site that isn't called unsure, a coarser mesh of k-points may change the gradient by up to a quarter, or by 0.04 × 10²¹ V/m² where it is small."]}, "run_times": {"this_property": ["r²SCAN single point with electric field gradients, 2 runs (5 atoms): 13 s (2,048 k-points) and 22 s (4,000 k-points) on 4 vCPUs (AMD EPYC)."]}}